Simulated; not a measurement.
{"material": "amorphous Hf₆₈Al₃₂ oxynitride with 37% N", "family": "amorphous high-κ oxides", "design": {"base": "Hf", "second": "Al", "second_percent": 32, "third": null, "third_percent": 0, "fourth": null, "fourth_percent": 0, "nitrogen": 37}, "nominal_atomic_percent": {"Al": 12.54, "Hf": 26.64, "N": 22.51, "O": 38.32}, "method": "The learned potential PET-MAD-S 1.6 cooled 6 melts of about 101 atoms (starting temperature 4200 to 4500 K) at 92 to 99 K/ps, with its pressure corrected to DFT's, to 45% of their starting temperature, and then to 300 K in a few ps. r²SCAN+rVV10 then relaxed each glass's atoms and volume at 0 K. Springs kept the hot anions from pairing. So fast a quench leaves more disorder than a real glass has, and the composition may really crystallise or unmix. VASP then calculated the cells in r²SCAN+rVV10 at one k-point, without spin. A cell counts as relaxed if no force is over 0.15 eV/Å. A learned potential proposes how the ions follow a strain or a field, and directions in which it slides are pinned. That can leave one cell's modulus a fifth too high. The moduli are Voigt's averages, an upper bound. Neighbours are counted within 1.32 times the cation's usual distance to its three nearest anions, and their means are over the cations. The mean bond length averages each kind of bond's median. The formation energy is from the elements' crystals and molecules, whose runs had their own cutoff and k-meshes, with no correction. The electrons' responses are plain r²SCAN's. The spectrum is of independent electrons on a finer mesh, with the empty bands raised by HSE06's shift. Tauc's line is fitted where α is 30,000 to 200,000 per cm, and no gap is given where it ends well below the cells' lowest transitions. The index is at 633 nm, from ε∞ in a finite field, with that spectrum's dispersion.", "check_against_measurements": {"summary": "Against measurements on dense films and bulk glasses of oxides and oxynitrides, this method's mean error, and its root-mean-square error in a change, were: density 1% low and 5% (45 cases); Young's modulus 18% low and 21% (29 cases); index 1% high and 3% (34 cases); dielectric constant κ 3% low and 37% (76 cases); Tauc gap 13% low and 23% (31 cases, and 1 with no value). Over amorphous materials of all sorts, they were 1% high and 2% for 50 bond lengths, and 1% high and 13% for 53 coordination numbers. No formation energy or thermal conductivity was compared.", "properties": {"density": {"bar": "met", "least_change_taken_as_resolved": "12%"}, "Young's modulus": {"bar": "missed, with an error in a change of 21% (23% among films), against a bar of 11% and 64% for predicting no change", "least_change_taken_as_resolved": "26%"}, "refractive index": {"bar": "missed, with an error in a change of 4.1% among films, against a bar of 3.5% and 19% for predicting no change", "least_change_taken_as_resolved": "7%"}, "dielectric constant κ": {"bar": "missed, with an error in a change of 37% (45% among films), against a bar of 15% and 90% for predicting no change", "least_change_taken_as_resolved": "57%"}, "Tauc gap": {"bar": "missed, with an error in a change of 23%, against a bar of 9% and 39% for predicting no change", "least_change_taken_as_resolved": "26%"}, "mean bond length": {"bar": "missed, with an error in a change of 2.7% among films, against a bar of 2% and 22% for predicting no change", "least_change_taken_as_resolved": "4%"}, "mean coordination number": {"bar": "missed, with an error in a change of 13% (15% among films), against a bar of 10% and 69% for predicting no change", "least_change_taken_as_resolved": "17%"}}}, "density_g_per_cm3": {"mean": 8.241, "standard_error": 0.079, "cells": 6}, "youngs_modulus_gpa": {"mean": 177.46, "standard_error": 6.142, "cells": 6}, "refractive_index": {"mean": 2.231, "standard_error": 0.015, "cells": 4}, "static_dielectric_constant": {"mean": 18.977, "standard_error": 0.813, "cells": 4}, "tauc_gap_ev": {"mean": 3.746, "standard_error": 0.19, "cells": 4}, "mean_coordination": {"mean": 5.511, "standard_error": 0.049, "cells": 6}, "mean_bond_length_angstrom": {"mean": 2.063, "standard_error": 0.002, "cells": 6}, "formation_energy_ev_per_atom": {"mean": -2.806, "standard_error": 0.009, "cells": 6}, "reuss_lower_bound_on_youngs_modulus_gpa": 163.697, "neighbours": {"Al": {"N": {"number": 1.618, "median_distance_angstrom": 1.877}, "O": {"number": 2.75, "median_distance_angstrom": 1.817}}, "Hf": {"N": {"number": 2.578, "median_distance_angstrom": 2.149}, "O": {"number": 3.472, "median_distance_angstrom": 2.132}}, "N": {"Al": {"number": 0.904, "median_distance_angstrom": 1.877}, "Hf": {"number": 3.051, "median_distance_angstrom": 2.149}}, "O": {"Al": {"number": 0.901, "median_distance_angstrom": 1.817}, "Hf": {"number": 2.409, "median_distance_angstrom": 2.132}}}, "spectrum": {"note": "Near and below the gap it includes the defect states that so fast a quench leaves.", "photon_energy_ev": [2.7, 3.2, 3.7, 4.2, 4.7, 5.2, 5.7, 6.2, 6.7], "epsilon_2": [0.0, 0.0, 0.002, 0.325, 0.941, 2.12, 3.256, 4.247, 4.899]}, "notes_on_the_results": {"remarks": ["HSE06's highest filled and lowest empty levels at Γ, which may be a defect's, lie 3.81, 4.26, 4.08, 3.84 eV apart in the cells. It puts the six levels on each side of the gap 0.86 eV further apart, on average, than r²SCAN does.", "Tauc's line is fitted to the cells' mean r²SCAN spectrum of independent electrons, raised by that much, where α is 30,000 to 200,000 cm⁻¹. α first reaches 10,000 cm⁻¹ at 4.05 eV and 100,000 cm⁻¹ at 4.80 eV.", "The cells' own indices are 2.266, 2.238, 2.194, 2.227, and those cells' mean density is 8.179 g/cm³."]}, "run_times": ["melt and quench on the learned potential PET-MAD-S 1.6 (with VASP's single points, to correct its pressure), 6 runs (97 to 102 atoms): 5,177 to 5,506 s each on 4 vCPUs (AMD EPYC).", "r²SCAN+rVV10 relaxation in VASP, 6 runs (97 to 102 atoms): 292 to 2,593 s each on 16 vCPUs (AMD EPYC).", "r²SCAN response to a field in VASP, 4 runs (97 to 102 atoms): 1,085 to 1,792 s each on 16 vCPUs (AMD EPYC, Intel Xeon).", "r²SCAN+rVV10 force constants in VASP, 4 runs (97 to 102 atoms): 401 to 1,093 s each on 16 vCPUs (AMD EPYC, Intel Xeon).", "r²SCAN+rVV10 elastic constants in VASP, 6 runs (97 to 102 atoms): 669 to 1,359 s each on 16 vCPUs (AMD EPYC, Intel Xeon).", "HSE06 levels in VASP, 4 runs (97 to 102 atoms): 143 to 255 s each on 16 vCPUs (AMD EPYC, Intel Xeon).", "r²SCAN optical spectrum in VASP, 4 runs (97 to 102 atoms): 553 to 1,266 s each on 16 vCPUs (AMD EPYC, Intel Xeon)."]}